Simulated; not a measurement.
{"formula": "Ag2Ga2Te3S", "space_group": "C2", "property": "lattice thermal conductivity", "of": {"temperature_K": 600}, "method": {"name": "the phonons' Boltzmann equation with three-phonon, four-phonon and isotope scattering, and wave-like tunnelling between branches, on forces from r²SCAN+rVV10", "program": "The DFT code, phono3py 4.13 and FourPhonon 1.3, with our own scripts for the force constants", "known_error": "In our tests near 300 K, some in PBEsol, crystals that were too anharmonic for this method or had imaginary modes came out at 0.3 to 4 times the measured value."}, "notes": ["Te and S are ordered here on sites with like surroundings, over which a real sample may mix them at random. The conductivity is the ordered model's. Scattering by disorder is left out, so the disordered alloy's may be several times lower, above all where it mixes unlike masses.", "An element's sites are numbered in the order in which the structure lists them.", "Wavevectors q are in the reciprocal axes of the conventional cell.", "The values leave out spin–orbit coupling.", "The remaining notes are on the crystal's structure and ground state.", "r²SCAN+rVV10 puts Cu's and Ag's filled d levels too high, so such a compound's gap is typically 0.6 to 1.1 eV too narrow, and can close.", "With spin–orbit coupling a gap in r²SCAN+rVV10 is usually too narrow, so it needn't be nearer the real one than the gap without."], "caution": "Some of these results are doubtful; see the notes after them.", "values": {"conductivity_W_per_m_K": null}, "structure": {"cell": {"a": 12.958, "b": 6.262, "c": 6.096, "beta": 116.7}, "sites": [["Ag", "4c", 0.1103, 0, 0.8224], ["Ga", "4c", 0.1204, 0.469, 0.3841], ["Te", "2a", 0, 0.7094, 0], ["Te", "4c", 0.2462, 0.2209, 0.2574], ["S", "2b", 0, 0.276, 0.5]], "relaxed_in": "r²SCAN+rVV10", "starting_structure": "a calculated one, made by putting other elements into a structure from the Materials Project or the Crystallography Open Database and relaxing it with the learned potential PET-OMat"}, "ground_state": {"method": "r²SCAN+rVV10", "program": "dft", "energy_above_hull_meV_per_atom": 20, "magnetic_order": "none"}, "notes_on_the_results": {"notes": ["The conductivity isn't settled, since in displacements as large as thermal motion's at 600 K the cubic forces are 31.9% of the harmonic ones, and we trust force constants of the lattice at rest only up to 30%. The fitted force constants give no imaginary phonon.", "Its phonons' widths are on average 10.4% of their frequencies, where we trust this perturbation theory only up to 8%. Without four-phonon scattering, whose calculated rates are unsure once they are so high, the mean width would be 6.3%. The solution itself came to 0.40 W/(m K), as a mean over directions. That and the figures below may be far off, and count as no values. In our tests, crystals that were too anharmonic mostly came out at 0.4 to 0.9 times their measured conductivities, but CuI at 4 times. The force constants were fitted to the forces in 178 randomly displaced supercells, with Born charges found by perturbation theory with r²SCAN.", "By direction, the solution came to 0.42 W/(m K) along a, 0.44 along b and 0.39 along c, and its principal values are 0.34, 0.43 and 0.44. The lowest lies 22° from the normal to a and b.", "The heat capacity is 1.48 MJ/(m³ K). In displacements as large as classical thermal motion's, the cubic forces are 32% of the harmonic ones. The strongest bonds set that figure, which says little of a loosely held atom. Over all the modes, most of which carry little heat, the phonons' widths are on average 10.4% of their frequencies, and would be 6.3% without four-phonon scattering. Four-phonon collisions make 38% of the scattering of those that carry the heat.", "Half of the heat is carried by phonons below 26 cm⁻¹, and nine tenths below 85, in a spectrum that reaches 341 and whose widest gap runs from 238 to 298. Half is carried by free paths of over 4.0 nm, in modes that hold 0.92% of the heat capacity. Half is carried by phonons that are faster than 1.5 km/s, and half by those that live longer than 2.6 ps. These medians follow whichever modes still carry the heat, so more scattering can raise them.", "By frequency, in steps of 20 cm⁻¹ from zero, the shares of the heat are 41, 24, 15, 7, 6, 1 and 1%, with 4% above 140. By branch, counted from the lowest at each wavevector, the first 6 carry 23, 30, 8, 7, 8 and 3%, and the other 18 together 21%.", "These are the 8 modes with the largest shares of the heat on this mesh of 1,430 wavevectors, each with its number of equivalent wavevectors, its frequency, speed and lifetime, and their joint share: branch 2 at q = (0, 1/11, 0), ×2, 10 cm⁻¹, 2.0 km/s, 56 ps, 4.3%; branch 2 at q = (0, 1/11, 1/13), ×4, 12 cm⁻¹, 2.1 km/s, 23 ps, 3.2%; branch 1 at q = (1/5, 1/11, −1/13), ×4, 11 cm⁻¹, 1.7 km/s, 28 ps, 2.6%; branch 2 at q = (1/5, 1/11, −1/13), ×4, 12 cm⁻¹, 1.5 km/s, 30 ps, 2.2%; branch 1 at q = (1/5, 0, −1/13), ×2, 6 cm⁻¹, 1.3 km/s, 63 ps, 2.1%; branch 2 at q = (1/5, 0, −1/13), ×2, 13 cm⁻¹, 2.1 km/s, 24 ps, 2.1%; branch 1 at q = (0, 1/11, 0), ×2, 9 cm⁻¹, 1.7 km/s, 36 ps, 2.0%; branch 2 at q = (1/5, 0, 0), ×2, 12 cm⁻¹, 1.9 km/s, 28 ps, 2.0%. The modes nearest Γ also stand for the longer waves that the mesh misses, so their shares, and those of the lowest frequencies, depend on the mesh. The four-phonon rates are sampled at random, so the lifetime and share of a mode that is scattered mostly that way can be far off.", "It would be 53% higher without four-phonon scattering, the same with one isotope of each element, and 1% lower by relaxation times, which treat every collision as resisting the flow. Tunnelling between modes gives 36% of it, or 0.15 W/(m K), which is left out of the shares of the heat above. Our own correction for the longest sound waves, which phono3py's mesh samples poorly, gives 8% of the conductivity. In grains of 100 nm, whose walls scatter every phonon, it is 0.37 W/(m K), or 92% as much. Of the heat in those grains, tunnelling aside, half is carried below 31 cm⁻¹ and nine tenths below 89, and the lowest three branches carry 54%. With the bulk crystal's tunnelling, the conductivity within such a grain is 0.38 W/(m K) along a, 0.39 along b and 0.35 along c. Tunnelling isn't calculated again for the mean values without four-phonon scattering, with one isotope of each element and in grains, but is held at 0.15 W/(m K).", "By the fitted force constants, the lowest optical mode at Γ is 23 cm⁻¹, with 63% of its kinetic energy on Ag and 30% on Te (21% on Te2); and the lowest mode of the waves that double the cell, at the zone-boundary point q = (1, 0, 0), is 26 cm⁻¹, with 63% of its kinetic energy on Ag and 36% on Te (27% on Te2). Under 40 cm⁻¹ the fit can be off by tens of cm⁻¹, and can hide a weak instability.", "At 600 K its phonons are strongly damped. Heat then also shifts their frequencies, which is left out, and can change the value by a third or more.", "A separate calculation of its harmonic spectrum, by frozen waves, found no imaginary mode at its own wavevectors."]}, "run_times": {"this_property": ["Drawing of randomly displaced supercells: 1 s on 4 vCPUs (AMD EPYC).", "r²SCAN+rVV10 single point, 162 runs: from 9 s (40 atoms, 6 k-points) to 24 s (40 atoms, 9 k-points) on 16 vCPUs (AMD EPYC), summing to 35 min.", "r²SCAN+rVV10 single point, 20 runs (24 atoms, 9 k-points): 22 to 30 s each on 4 vCPUs (AMD EPYC), summing to 9.0 min.", "r²SCAN DFPT permittivity and Born charges with their ground state (8 atoms, 120 k-points, 7×7×7 k-mesh for the density and further k-points of its own for the field's response): 2.2 min on 16 vCPUs (AMD EPYC).", "phono3py and FourPhonon, phonon Boltzmann transport with three-phonon scattering and randomly sampled four-phonon processes, after a fit of force constants to given forces (8 atoms, 1,430 three-phonon q-points): 4.3 min on 16 vCPUs (AMD EPYC).", "Together these used 12 vCPU-hours."]}}